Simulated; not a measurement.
{"formula": "UPdSb", "space_group": "P6_3/mmc", "property": "a calculation that gave no result", "of": {"calculation": "a solute", "settings": {"element": "Cu", "on": "any", "vacancy": false}}, "method": {"name": "a solute, for the crystal as relaxed in r²SCAN", "program": "dft"}, "notes": ["The remaining notes are on the crystal's structure and ground state.", "A real form can lie above another if it is made at high pressure or temperature. DFT can also misrank two forms, as r²SCAN puts rutile above anatase, and hcp Co above bcc.", "A partly filled 5f shell has several states in r²SCAN, and a calculation can end in one that is up to 0.1 eV per atom above the lowest, with another gap and another ranking of the magnetic orders. In our tests, r²SCAN's volumes for metals with moments on uranium ran from 4% too small to 7% too large.", "DFT can miss strong correlation in the 5f bands of uranium, so the real states at the Fermi level may be quite different.", "r²SCAN can give a metal moments that are too large, or that the real one lacks, and can choose the wrong order."], "caution": "The crystal's structure or ground state is in some doubt; see the notes after the results.", "structure": {"cell": {"a": 4.618, "c": 7.711}, "sites": [["U", "2a", 0, 0, 0], ["Pd", "2c", "1/3", "2/3", 0.25], ["Sb", "2d", "1/3", "2/3", 0.75]], "relaxed_in": "r²SCAN", "starting_structure": "a calculated one from the Materials Project"}, "ground_state": {"method": "r²SCAN", "program": "dft", "energy_above_hull_meV_per_atom": 29, "magnetic_order": "ferromagnetic", "kind_of_order_is_decided_in_this_method": false}, "notes_on_the_results": {"notes": ["The calculation didn't finish.", "The remaining notes are on the crystal's structure and ground state.", "The crystal lies 29 meV per atom above another structure of this formula, one from our own calculations in space group P6_3mc.", "The ground state's moments on uranium are the spins alone, without the orbital moments that spin–orbit coupling brings. The real moments on uranium, and their order, may be quite different, and in many such metals they vanish.", "The magnetic order is undecided, since the states that were compared may fill their orbitals differently.", "A distortion to a lower symmetry strains the crystal by up to 0.8% and shifts atoms by up to 0.01 Å, which is averaged out in the structure that is given.", "Spin–orbit coupling takes the ground state's density of states at the Fermi level from 0.40 to 0.54 per eV per atom."]}, "run_times": {"this_calculation": ["Choice of a supercell: 2 s on 16 vCPUs (AMD EPYC).", "r²SCAN single point, 2 runs (12 atoms, 512 k-points, spin-polarised): 9.0 to 13 min each on 32 vCPUs (Intel Xeon).", "r²SCAN single point (12 atoms, 512 k-points, spin-polarised): 7.0 min on 16 vCPUs (Intel Xeon).", "r²SCAN relaxation in a fixed cell, with its SCF unconverged, 3 runs (48 atoms, 16 k-points, spin-polarised): 24 to 32 min each on 16 vCPUs (Intel Xeon), summing to 86 min.", "r²SCAN relaxation in a fixed cell, unfinished, 3 runs (48 atoms, 16 k-points, spin-polarised): 5.0 h each on 32 vCPUs (Intel Xeon), summing to 15 h.", "Together these used 517 vCPU-hours."]}}